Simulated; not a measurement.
{"material": "amorphous Al₀.₈Zn₀.₂O₁.₄ on GaN", "family": "amorphous insulators on GaN and silicon carbide", "design": {"channel": "GaN", "host": "Al", "guest": "Zn", "share": 0.2, "nitrogen": 0}, "what": "one periodic stack of amorphous Al₀.₈Zn₀.₂O₁.₄ and GaN(0001), with two interfaces", "formula": "Al44Ga120Zn11H18N120O86", "method": "Quenched from the melt with the learned potential PET-MAD, and partly relaxed in r²SCAN with the channel's inner planes held. The barriers use this stack's line-up, HSE06 edges for the channel, and dielectric-dependent PBE0 edges for the vibrating glass. The channel is two mirrored halves, whose backs are capped with hydrogen and face each other across a gap.", "check_against_measurements": {"summary": "Barriers for holes were compared with 18 photoemission values from three groups, mostly of simple oxides on GaN. A change of insulator within one group's values was 0.63 eV off, against 1.03 eV for predicting no change, but among the metal oxides alone it was hardly better than predicting no change. Barriers for electrons failed the same check (1.6 eV off, no better than no change), and oxynitrides, the interface's own dipole and the other properties are unchecked.", "properties": {"barrier for holes": {"bar": "missed, with an error in a change of 0.63 eV, where 0.5 was allowed and predicting no change gives 1.03", "least_change_taken_as_resolved": "0.65 eV"}}, "failed": {"barrier for electrons": "an error in a change of 1.63 eV, against a bar of 0.50 and 1.60 for predicting no change"}}, "known_limit": "Against 12 measured cases on GaN and SiC, ten of this method's conduction edges were within about 0.8 eV, as often high as low. MgO's was about 3 eV too low, and that of an oxide of Al and Ti 1.5 eV too high. So a change in the barrier for electrons between insulators was no better than predicting none.", "caveats": ["By our own rule, a cell is partly crystallised if its cations' strongest Bragg peak is over half a perfect crystal's. Glassy ones have 0.15 to 0.4 of it, and some lie between.", "The hybrid's gaps of these glasses can miss those of real films by about 2 eV either way. Silica's is 9.9 eV against a measured 8.9 (Afanas'ev and Stesmans, 2000), and MgO's barriers on GaN are 2.3 eV for holes and 0.1 for electrons, against a measured 1.2 and 2.8 (Supardan and colleagues, 2019)."], "against_photoemission": "This very pair wasn't compared. In the check's Al₂O₃ on GaN, the insulator's conduction edge over the channel's valence edge is 0.13 eV above the median of 3 series of measurements (whose values span 0.8 eV), and the barrier for holes is within 0.1 eV of the median of 2 series of measurements (whose values span 0.8 eV). This design may miss by another amount.", "quench_ps": 14.1, "partly_crystallised": false, "strongest_bragg_peak_of_the_cations": 0.188, "barriers_ev": {"electrons": 2.551, "holes": 0.748}, "r2scan_gap_at_one_k_point_ev": 0.981, "largest_force_left_ev_angstrom": 0.095, "structure_from_learned_potential": {"lattice_angstrom": [[9.567, 5.524, 0.0], [-9.567, 5.524, 0.0], [0.0, 0.0, 45.873]], "sites_fractional": [["Ga", 0.998, 0.5013, 0.6161], ["Ga", 0.1633, 0.8334, 0.6141], ["Ga", 0.9999, 0.0034, 0.6072], ["Ga", 0.1729, 0.3403, 0.6101], ["Ga", 0.3472, 0.672, 0.616], ["Ga", 0.336, 0.1646, 0.6085], ["Ga", 0.5085, 0.5031, 0.6122], ["Ga", 0.6702, 0.8371, 0.6089], ["Ga", 0.4996, 0.0046, 0.6112], ["Ga", 0.6691, 0.3329, 0.6107], ["Ga", 0.835, 0.6736, 0.6127], ["Ga", 0.8355, 0.1697, 0.6087], ["N", 0.1715, 0.666, 0.6022], ["N", 0.33, 0.9941, 0.5971], ["N", 0.1707, 0.1718, 0.5962], ["N", 0.3417, 0.5066, 0.5984], ["N", 0.501, 0.8379, 0.5983], ["N", 0.503, 0.334, 0.5975], ["N", 0.6694, 0.6694, 0.5968], ["N", 0.8345, 0.0036, 0.595], ["N", 0.6666, 0.1665, 0.5961], ["N", 0.8367, 0.5054, 0.5991], ["N", 0.0014, 0.8351, 0.5973], ["N", 0.004, 0.3406, 0.5986], ["Ga", 0.1679, 0.6664, 0.5572], ["Ga", 0.3325, 0.9981, 0.5548], ["Ga", 0.1673, 0.1677, 0.5541], ["Ga", 0.3353, 0.5019, 0.5556], ["Ga", 0.499, 0.8333, 0.5554], ["Ga", 0.5009, 0.3341, 0.5548], ["Ga", 0.6673, 0.6667, 0.5547], ["Ga", 0.8331, 0.0004, 0.5534], ["Ga", 0.666, 0.1661, 0.5543], ["Ga", 0.8346, 0.5012, 0.5559], ["Ga", 0.0003, 0.8325, 0.5549], ["Ga", 0.001, 0.3356, 0.5553], ["N", 0.0, 0.5, 0.5411], ["N", 0.1667, 0.8333, 0.5411], ["N", 0.0, 0.0, 0.5411], ["N", 0.1667, 0.3333, 0.5411], ["N", 0.3333, 0.6667, 0.5411], ["N", 0.3333, 0.1667, 0.5411], ["N", 0.5, 0.5, 0.5411], ["N", 0.6667, 0.8333, 0.5411], ["N", 0.5, 0.0, 0.5411], ["N", 0.6667, 0.3333, 0.5411], ["N", 0.8333, 0.6667, 0.5411], ["N", 0.8333, 0.1667, 0.5411], ["Ga", 0.0, 0.5, 0.4984], ["Ga", 0.1667, 0.8333, 0.4984], ["Ga", 0.0, 0.0, 0.4984], ["Ga", 0.1667, 0.3333, 0.4984], ["Ga", 0.3333, 0.6667, 0.4984], ["Ga", 0.3333, 0.1667, 0.4984], ["Ga", 0.5, 0.5, 0.4984], ["Ga", 0.6667, 0.8333, 0.4984], ["Ga", 0.5, 0.0, 0.4984], ["Ga", 0.6667, 0.3333, 0.4984], ["Ga", 0.8333, 0.6667, 0.4984], ["Ga", 0.8333, 0.1667, 0.4984], ["N", 0.1667, 0.6667, 0.4844], ["N", 0.3333, 1.0, 0.4844], ["N", 0.1667, 0.1667, 0.4844], ["N", 0.3333, 0.5, 0.4844], ["N", 0.5, 0.8333, 0.4844], ["N", 0.5, 0.3333, 0.4844], ["N", 0.6667, 0.6667, 0.4844], ["N", 0.8333, 1.0, 0.4844], ["N", 0.6667, 0.1667, 0.4844], ["N", 0.8333, 0.5, 0.4844], ["N", 0.0, 0.8333, 0.4844], ["N", 1.0, 0.3333, 0.4844], ["Ga", 0.1667, 0.6667, 0.4418], ["Ga", 0.3333, 1.0, 0.4418], ["Ga", 0.1667, 0.1667, 0.4418], ["Ga", 0.3333, 0.5, 0.4418], ["Ga", 0.5, 0.8333, 0.4418], ["Ga", 0.5, 0.3333, 0.4418], ["Ga", 0.6667, 0.6667, 0.4418], ["Ga", 0.8333, 1.0, 0.4418], ["Ga", 0.6667, 0.1667, 0.4418], ["Ga", 0.8333, 0.5, 0.4418], ["Ga", 0.0, 0.8333, 0.4418], ["Ga", 1.0, 0.3333, 0.4418], ["N", 0.0, 0.5, 0.4278], ["N", 0.1667, 0.8333, 0.4278], ["N", 0.0, 0.0, 0.4278], ["N", 0.1667, 0.3333, 0.4278], ["N", 0.3333, 0.6667, 0.4278], ["N", 0.3333, 0.1667, 0.4278], ["N", 0.5, 0.5, 0.4278], ["N", 0.6667, 0.8333, 0.4278], ["N", 0.5, 0.0, 0.4278], ["N", 0.6667, 0.3333, 0.4278], ["N", 0.8333, 0.6667, 0.4278], ["N", 0.8333, 0.1667, 0.4278], ["Ga", 0.0, 0.5, 0.3852], ["Ga", 0.1667, 0.8333, 0.3852], ["Ga", 0.0, 0.0, 0.3852], ["Ga", 0.1667, 0.3333, 0.3852], ["Ga", 0.3333, 0.6667, 0.3852], ["Ga", 0.3333, 0.1667, 0.3852], ["Ga", 0.5, 0.5, 0.3852], ["Ga", 0.6667, 0.8333, 0.3852], ["Ga", 0.5, 0.0, 0.3852], ["Ga", 0.6667, 0.3333, 0.3852], ["Ga", 0.8333, 0.6667, 0.3852], ["Ga", 0.8333, 0.1667, 0.3852], ["N", 0.1667, 0.6667, 0.3712], ["N", 0.3333, 1.0, 0.3712], ["N", 0.1667, 0.1667, 0.3712], ["N", 0.3333, 0.5, 0.3712], ["N", 0.5, 0.8333, 0.3712], ["N", 0.5, 0.3333, 0.3712], ["N", 0.6667, 0.6667, 0.3712], ["N", 0.8333, 1.0, 0.3712], ["N", 0.6667, 0.1667, 0.3712], ["N", 0.8333, 0.5, 0.3712], ["N", 0.0, 0.8333, 0.3712], ["N", 1.0, 0.3333, 0.3712], ["H", 0.3333, 1.0, 0.349], ["H", 0.1667, 0.1667, 0.349], ["H", 0.3333, 0.5, 0.349], ["H", 0.5, 0.8333, 0.349], ["H", 0.6667, 0.6667, 0.349], ["H", 0.6667, 0.1667, 0.349], ["H", 0.8333, 0.5, 0.349], ["H", 0.0, 0.8333, 0.349], ["H", 1.0, 0.3333, 0.349], ["Ga", 0.9986, 0.5024, 0.9993], ["Ga", 0.1669, 0.8358, 0.0065], ["Ga", 0.0002, 0.0053, 0.9988], ["Ga", 0.1593, 0.3337, 0.9999], ["Ga", 0.3421, 0.6714, 0.9979], ["Ga", 0.3247, 0.1703, 0.0009], ["Ga", 0.4972, 0.4977, 0.0007], ["Ga", 0.6714, 0.8332, 0.9978], ["Ga", 0.5031, 0.0049, 0.9998], ["Ga", 0.6691, 0.3372, 0.003], ["Ga", 0.8295, 0.6606, 0.0045], ["Ga", 0.832, 0.1754, 0.0], ["N", 0.1721, 0.6699, 0.0124], ["N", 0.333, 0.0041, 0.0136], ["N", 0.1585, 0.1679, 0.0153], ["N", 0.3304, 0.5001, 0.0128], ["N", 0.5062, 0.8377, 0.013], ["N", 0.4971, 0.3325, 0.0143], ["N", 0.6632, 0.6663, 0.0147], ["N", 0.8321, 0.0034, 0.0119], ["N", 0.6645, 0.1688, 0.0155], ["N", 0.836, 0.4999, 0.0165], ["N", 0.9994, 0.8371, 0.014], ["N", 0.9982, 0.3388, 0.015], ["Ga", 0.1675, 0.6649, 0.0567], ["Ga", 0.3354, 0.0021, 0.0572], ["Ga", 0.1651, 0.1669, 0.0571], ["Ga", 0.3324, 0.4996, 0.0561], ["Ga", 0.5014, 0.8338, 0.0559], ["Ga", 0.4997, 0.3334, 0.057], ["Ga", 0.6651, 0.6669, 0.0571], ["Ga", 0.8326, 0.0005, 0.0557], ["Ga", 0.6668, 0.1668, 0.0572], ["Ga", 0.8342, 0.4993, 0.058], ["Ga", 0.9994, 0.835, 0.0576], ["Ga", 0.9996, 0.3337, 0.0568], ["N", 0.0, 0.5, 0.0706], ["N", 0.1667, 0.8333, 0.0706], ["N", 0.0, 0.0, 0.0706], ["N", 0.1667, 0.3333, 0.0706], ["N", 0.3333, 0.6667, 0.0706], ["N", 0.3333, 0.1667, 0.0706], ["N", 0.5, 0.5, 0.0706], ["N", 0.6667, 0.8333, 0.0706], ["N", 0.5, 0.0, 0.0706], ["N", 0.6667, 0.3333, 0.0706], ["N", 0.8333, 0.6667, 0.0706], ["N", 0.8333, 0.1667, 0.0706], ["Ga", 0.0, 0.5, 0.1132], ["Ga", 0.1667, 0.8333, 0.1132], ["Ga", 0.0, 0.0, 0.1132], ["Ga", 0.1667, 0.3333, 0.1132], ["Ga", 0.3333, 0.6667, 0.1132], ["Ga", 0.3333, 0.1667, 0.1132], ["Ga", 0.5, 0.5, 0.1132], ["Ga", 0.6667, 0.8333, 0.1132], ["Ga", 0.5, 0.0, 0.1132], ["Ga", 0.6667, 0.3333, 0.1132], ["Ga", 0.8333, 0.6667, 0.1132], ["Ga", 0.8333, 0.1667, 0.1132], ["N", 0.1667, 0.6667, 0.1272], ["N", 0.3333, 1.0, 0.1272], ["N", 0.1667, 0.1667, 0.1272], ["N", 0.3333, 0.5, 0.1272], ["N", 0.5, 0.8333, 0.1272], ["N", 0.5, 0.3333, 0.1272], ["N", 0.6667, 0.6667, 0.1272], ["N", 0.8333, 1.0, 0.1272], ["N", 0.6667, 0.1667, 0.1272], ["N", 0.8333, 0.5, 0.1272], ["N", 0.0, 0.8333, 0.1272], ["N", 1.0, 0.3333, 0.1272], ["Ga", 0.1667, 0.6667, 0.1698], ["Ga", 0.3333, 1.0, 0.1698], ["Ga", 0.1667, 0.1667, 0.1698], ["Ga", 0.3333, 0.5, 0.1698], ["Ga", 0.5, 0.8333, 0.1698], ["Ga", 0.5, 0.3333, 0.1698], ["Ga", 0.6667, 0.6667, 0.1698], ["Ga", 0.8333, 1.0, 0.1698], ["Ga", 0.6667, 0.1667, 0.1698], ["Ga", 0.8333, 0.5, 0.1698], ["Ga", 0.0, 0.8333, 0.1698], ["Ga", 1.0, 0.3333, 0.1698], ["N", 0.0, 0.5, 0.1838], ["N", 0.1667, 0.8333, 0.1838], ["N", 0.0, 0.0, 0.1838], ["N", 0.1667, 0.3333, 0.1838], ["N", 0.3333, 0.6667, 0.1838], ["N", 0.3333, 0.1667, 0.1838], ["N", 0.5, 0.5, 0.1838], ["N", 0.6667, 0.8333, 0.1838], ["N", 0.5, 0.0, 0.1838], ["N", 0.6667, 0.3333, 0.1838], ["N", 0.8333, 0.6667, 0.1838], ["N", 0.8333, 0.1667, 0.1838], ["Ga", 0.0, 0.5, 0.2265], ["Ga", 0.1667, 0.8333, 0.2265], ["Ga", 0.0, 0.0, 0.2265], ["Ga", 0.1667, 0.3333, 0.2265], ["Ga", 0.3333, 0.6667, 0.2265], ["Ga", 0.3333, 0.1667, 0.2265], ["Ga", 0.5, 0.5, 0.2265], ["Ga", 0.6667, 0.8333, 0.2265], ["Ga", 0.5, 0.0, 0.2265], ["Ga", 0.6667, 0.3333, 0.2265], ["Ga", 0.8333, 0.6667, 0.2265], ["Ga", 0.8333, 0.1667, 0.2265], ["N", 0.1667, 0.6667, 0.2404], ["N", 0.3333, 1.0, 0.2404], ["N", 0.1667, 0.1667, 0.2404], ["N", 0.3333, 0.5, 0.2404], ["N", 0.5, 0.8333, 0.2404], ["N", 0.5, 0.3333, 0.2404], ["N", 0.6667, 0.6667, 0.2404], ["N", 0.8333, 1.0, 0.2404], ["N", 0.6667, 0.1667, 0.2404], ["N", 0.8333, 0.5, 0.2404], ["N", 0.0, 0.8333, 0.2404], ["N", 1.0, 0.3333, 0.2404], ["H", 0.3333, 1.0, 0.2627], ["H", 0.1667, 0.1667, 0.2627], ["H", 0.3333, 0.5, 0.2627], ["H", 0.5, 0.8333, 0.2627], ["H", 0.6667, 0.6667, 0.2627], ["H", 0.6667, 0.1667, 0.2627], ["H", 0.8333, 0.5, 0.2627], ["H", 0.0, 0.8333, 0.2627], ["H", 1.0, 0.3333, 0.2627], ["O", 0.1003, 0.1792, 0.8576], ["O", 0.1041, 0.3066, 0.9613], ["Zn", 0.6131, 0.3158, 0.7212], ["O", 0.9545, 0.7425, 0.9212], ["Al", 0.6716, 0.146, 0.6676], ["O", 0.1719, 0.1269, 0.6949], ["O", 0.0596, 0.304, 0.708], ["Al", 0.6794, 0.5983, 0.6758], ["O", 0.2189, 0.1139, 0.8096], ["O", 0.665, 0.9966, 0.6881], ["O", 0.8393, 0.6512, 0.9653], ["O", 0.6051, 0.1653, 0.8644], ["Al", 0.9651, 0.3392, 0.9396], ["O", 0.2769, 0.1821, 0.9635], ["O", 0.1734, 0.6441, 0.7027], ["Al", 0.3224, 0.2295, 0.72], ["Al", 0.198, 0.1065, 0.8738], ["O", 0.7269, 0.4942, 0.6963], ["Zn", 0.6642, 0.5522, 0.7688], ["O", 0.8999, 0.99, 0.6971], ["Zn", 0.4621, 0.424, 0.8219], ["Al", 0.8302, 0.987, 0.7744], ["Al", 0.0974, 0.1693, 0.9385], ["O", 0.4238, 0.2708, 0.7526], ["O", 0.5139, 0.6337, 0.906], ["Al", 0.5106, 0.9575, 0.7705], ["Al", 0.1276, 0.8302, 0.9078], ["O", 0.6803, 0.3565, 0.9625], ["Al", 0.6692, 0.9559, 0.823], ["Al", 0.5444, 0.2816, 0.8546], ["Zn", 0.3671, 0.8376, 0.9332], ["Al", 0.9463, 0.7842, 0.745], ["Al", 0.1854, 0.6122, 0.8769], ["O", 0.0038, 0.7816, 0.7086], ["O", 0.9969, 0.0735, 0.7934], ["O", 0.4976, 0.0381, 0.6518], ["O", 0.4995, 0.2345, 0.9257], ["O", 0.7651, 0.1169, 0.8065], ["O", 0.6852, 0.3075, 0.6494], ["Al", 0.1331, 0.7697, 0.6882], ["Al", 0.1686, 0.1653, 0.6591], ["Al", 0.8665, 0.8034, 0.946], ["O", 0.4764, 0.7594, 0.7124], ["Al", 0.5617, 0.798, 0.6776], ["Al", 0.7766, 0.305, 0.8839], ["Al", 0.132, 0.0595, 0.7757], ["O", 0.256, 0.942, 0.9333], ["O", 0.3616, 0.7097, 0.8592], ["O", 0.9472, 0.4165, 0.7524], ["Zn", 0.7311, 0.1122, 0.7282], ["Al", 0.0321, 0.3297, 0.7453], ["O", 0.9942, 0.5063, 0.9595], ["Al", 0.351, 0.0786, 0.8208], ["Al", 0.1237, 0.2109, 0.8182], ["O", 0.3011, 0.13, 0.6478], ["Al", 0.5285, 0.7629, 0.8779], ["O", 0.196, 0.3335, 0.6503], ["O", 0.8232, 0.1583, 0.6489], ["O", 0.6366, 0.563, 0.8098], ["O", 0.8856, 0.7037, 0.8347], ["O", 0.1609, 0.4515, 0.8847], ["O", 0.4985, 0.4082, 0.866], ["O", 0.1958, 0.7175, 0.9067], ["Zn", 0.9495, 0.8604, 0.676], ["Al", 0.5215, 0.6591, 0.9434], ["Al", 0.6025, 0.0315, 0.8853], ["O", 0.2266, 0.6337, 0.8044], ["O", 0.9931, 0.2166, 0.9149], ["O", 0.5148, 0.0308, 0.9607], ["O", 0.5538, 0.6219, 0.7539], ["O", 0.1122, 0.9234, 0.8783], ["Al", 0.5222, 0.2186, 0.7741], ["O", 0.5123, 0.2584, 0.8152], ["Al", 0.7371, 0.7204, 0.8271], ["O", 0.5012, 0.8832, 0.8077], ["O", 0.7036, 0.1609, 0.9108], ["Zn", 0.0897, 0.4578, 0.686], ["Al", 0.341, 0.7733, 0.8251], ["O", 0.1998, 0.4337, 0.7607], ["Al", 0.3715, 0.0561, 0.6742], ["O", 0.5081, 0.8759, 0.9049], ["O", 0.8295, 0.85, 0.7496], ["O", 0.4017, 0.0395, 0.7864], ["Al", 0.6042, 0.5584, 0.8855], ["Al", 0.6487, 0.1868, 0.9449], ["Al", 0.1994, 0.4693, 0.798], ["O", 0.6451, 0.9363, 0.8605], ["O", 0.7517, 0.8675, 0.8091], ["O", 0.2829, 0.3838, 0.8141], ["O", 0.677, 0.38, 0.7634], ["O", 0.6518, 0.9237, 0.7568], ["O", 0.6497, 0.7026, 0.8615], ["Al", 0.64, 0.7776, 0.7342], ["Al", 0.3345, 0.7807, 0.7181], ["O", 0.0494, 0.6163, 0.8567], ["Al", 0.8551, 0.4682, 0.7726], ["O", 0.6621, 0.7235, 0.6963], ["O", 0.3072, 0.9051, 0.6975], ["O", 0.396, 0.6962, 0.959], ["O", 0.692, 0.8608, 0.6483], ["Al", 0.0419, 0.2815, 0.8783], ["O", 0.6958, 0.7916, 0.9566], ["O", 0.7514, 0.2645, 0.6985], ["O", 0.3513, 0.8209, 0.7547], ["O", 0.5042, 0.4983, 0.9595], ["O", 0.0445, 0.3228, 0.8119], ["O", 0.3559, 0.1354, 0.8586], ["O", 0.1597, 0.158, 0.7447], ["O", 0.0969, 0.893, 0.7662], ["O", 0.9728, 0.49, 0.6582], ["O", 0.8764, 0.6325, 0.7655], ["O", 0.3644, 0.4011, 0.7072], ["Al", 0.3239, 0.1212, 0.9328], ["O", 0.8899, 0.2719, 0.861], ["O", 0.4023, 0.6759, 0.6556], ["O", 0.4424, 0.1903, 0.6998], ["O", 0.5349, 0.5083, 0.6519], ["O", 0.2082, 0.1553, 0.9113], ["O", 0.2601, 0.8814, 0.8263], ["O", 0.8157, 0.2147, 0.9617], ["O", 0.9962, 0.0339, 0.6471], ["Al", 0.8765, 0.2793, 0.8214], ["Zn", 0.3662, 0.4857, 0.6715], ["Al", 0.576, 0.4044, 0.9406], ["O", 0.5938, 0.1244, 0.7526], ["O", 0.8287, 0.6891, 0.6527], ["Al", 0.8046, 0.4173, 0.6759], ["Al", 0.0331, 0.1294, 0.7168], ["Al", 0.8801, 0.5563, 0.9354], ["Zn", 0.3745, 0.4874, 0.7433], ["Zn", 0.0803, 0.8086, 0.8442], ["O", 0.9096, 0.1395, 0.7463], ["O", 0.9863, 0.9868, 0.9567], ["O", 0.8653, 0.4311, 0.8108], ["O", 0.7417, 0.4227, 0.8631], ["Al", 0.823, 0.0148, 0.6664], ["O", 0.1327, 0.8333, 0.6535], ["Al", 0.8804, 0.5418, 0.8408], ["O", 0.6932, 0.5298, 0.9161], ["O", 0.8821, 0.4168, 0.914], ["Zn", 0.2231, 0.8377, 0.7792]]}, "structure_after_r2scan": {"lattice_angstrom": [[9.567, 5.524, 0.0], [-9.567, 5.524, 0.0], [0.0, 0.0, 45.873]], "sites_fractional": [["Ga", 0.9977, 0.4988, 0.6161], ["Ga", 0.1617, 0.8304, 0.614], ["Ga", 0.999, 0.0012, 0.6072], ["Ga", 0.1722, 0.3375, 0.6104], ["Ga", 0.3462, 0.669, 0.616], ["Ga", 0.335, 0.1621, 0.6088], ["Ga", 0.5068, 0.5004, 0.6123], ["Ga", 0.6691, 0.8344, 0.609], ["Ga", 0.4985, 0.0025, 0.6111], ["Ga", 0.6686, 0.3307, 0.6105], ["Ga", 0.8334, 0.6708, 0.6126], ["Ga", 0.8344, 0.1669, 0.6086], ["N", 0.1706, 0.6636, 0.6019], ["N", 0.329, 0.9921, 0.597], ["N", 0.1701, 0.1694, 0.5961], ["N", 0.3405, 0.5038, 0.5983], ["N", 0.5003, 0.8359, 0.5982], ["N", 0.5019, 0.3315, 0.5976], ["N", 0.6678, 0.6667, 0.5967], ["N", 0.8335, 0.0011, 0.5949], ["N", 0.6659, 0.1643, 0.5959], ["N", 0.8366, 0.5033, 0.599], ["N", 0.0001, 0.8329, 0.5972], ["N", 0.0033, 0.3379, 0.5986], ["Ga", 0.1676, 0.6658, 0.5574], ["Ga", 0.3323, 0.9979, 0.5549], ["Ga", 0.1674, 0.1676, 0.5542], ["Ga", 0.3352, 0.5018, 0.5557], ["Ga", 0.499, 0.8333, 0.5556], ["Ga", 0.5006, 0.3338, 0.555], ["Ga", 0.6671, 0.6662, 0.5549], ["Ga", 0.8329, 0.0, 0.5535], ["Ga", 0.6658, 0.1659, 0.5543], ["Ga", 0.8347, 0.5011, 0.556], ["Ga", 0.0001, 0.8323, 0.555], ["Ga", 0.0009, 0.3352, 0.5555], ["N", 0.0, 0.5, 0.5411], ["N", 0.1667, 0.8333, 0.5411], ["N", 0.0, 0.0, 0.5411], ["N", 0.1667, 0.3333, 0.5411], ["N", 0.3333, 0.6667, 0.5411], ["N", 0.3333, 0.1667, 0.5411], ["N", 0.5, 0.5, 0.5411], ["N", 0.6667, 0.8333, 0.5411], ["N", 0.5, 0.0, 0.5411], ["N", 0.6667, 0.3333, 0.5411], ["N", 0.8333, 0.6667, 0.5411], ["N", 0.8333, 0.1667, 0.5411], ["Ga", 0.0, 0.5, 0.4984], ["Ga", 0.1667, 0.8333, 0.4984], ["Ga", 0.0, 0.0, 0.4984], ["Ga", 0.1667, 0.3333, 0.4984], ["Ga", 0.3333, 0.6667, 0.4984], ["Ga", 0.3333, 0.1667, 0.4984], ["Ga", 0.5, 0.5, 0.4984], ["Ga", 0.6667, 0.8333, 0.4984], ["Ga", 0.5, 0.0, 0.4984], ["Ga", 0.6667, 0.3333, 0.4984], ["Ga", 0.8333, 0.6667, 0.4984], ["Ga", 0.8333, 0.1667, 0.4984], ["N", 0.1667, 0.6667, 0.4844], ["N", 0.3333, 1.0, 0.4844], ["N", 0.1667, 0.1667, 0.4844], ["N", 0.3333, 0.5, 0.4844], ["N", 0.5, 0.8333, 0.4844], ["N", 0.5, 0.3333, 0.4844], ["N", 0.6667, 0.6667, 0.4844], ["N", 0.8333, 1.0, 0.4844], ["N", 0.6667, 0.1667, 0.4844], ["N", 0.8333, 0.5, 0.4844], ["N", 0.0, 0.8333, 0.4844], ["N", 1.0, 0.3333, 0.4844], ["Ga", 0.1667, 0.6667, 0.4418], ["Ga", 0.3333, 1.0, 0.4418], ["Ga", 0.1667, 0.1667, 0.4418], ["Ga", 0.3333, 0.5, 0.4418], ["Ga", 0.5, 0.8333, 0.4418], ["Ga", 0.5, 0.3333, 0.4418], ["Ga", 0.6667, 0.6667, 0.4418], ["Ga", 0.8333, 1.0, 0.4418], ["Ga", 0.6667, 0.1667, 0.4418], ["Ga", 0.8333, 0.5, 0.4418], ["Ga", 0.0, 0.8333, 0.4418], ["Ga", 1.0, 0.3333, 0.4418], ["N", 0.0, 0.5, 0.4278], ["N", 0.1667, 0.8333, 0.4278], ["N", 0.0, 0.0, 0.4278], ["N", 0.1667, 0.3333, 0.4278], ["N", 0.3333, 0.6667, 0.4278], ["N", 0.3333, 0.1667, 0.4278], ["N", 0.5, 0.5, 0.4278], ["N", 0.6667, 0.8333, 0.4278], ["N", 0.5, 0.0, 0.4278], ["N", 0.6667, 0.3333, 0.4278], ["N", 0.8333, 0.6667, 0.4278], ["N", 0.8333, 0.1667, 0.4278], ["Ga", 0.0, 0.5, 0.3852], ["Ga", 0.1667, 0.8333, 0.3852], ["Ga", 0.0, 0.0, 0.3852], ["Ga", 0.1667, 0.3333, 0.3852], ["Ga", 0.3333, 0.6667, 0.3852], ["Ga", 0.3333, 0.1667, 0.3852], ["Ga", 0.5, 0.5, 0.3852], ["Ga", 0.6667, 0.8333, 0.3852], ["Ga", 0.5, 0.0, 0.3852], ["Ga", 0.6667, 0.3333, 0.3852], ["Ga", 0.8333, 0.6667, 0.3852], ["Ga", 0.8333, 0.1667, 0.3852], ["N", 0.1667, 0.6667, 0.3712], ["N", 0.3333, 1.0, 0.3712], ["N", 0.1667, 0.1667, 0.3712], ["N", 0.3333, 0.5, 0.3712], ["N", 0.5, 0.8333, 0.3712], ["N", 0.5, 0.3333, 0.3712], ["N", 0.6667, 0.6667, 0.3712], ["N", 0.8333, 1.0, 0.3712], ["N", 0.6667, 0.1667, 0.3712], ["N", 0.8333, 0.5, 0.3712], ["N", 0.0, 0.8333, 0.3712], ["N", 1.0, 0.3333, 0.3712], ["H", 0.3333, 1.0, 0.349], ["H", 0.1667, 0.1667, 0.349], ["H", 0.3333, 0.5, 0.349], ["H", 0.5, 0.8333, 0.349], ["H", 0.6667, 0.6667, 0.349], ["H", 0.6667, 0.1667, 0.349], ["H", 0.8333, 0.5, 0.349], ["H", 0.0, 0.8333, 0.349], ["H", 1.0, 0.3333, 0.349], ["Ga", 0.9976, 0.4998, 0.9987], ["Ga", 0.1668, 0.8349, 0.0053], ["Ga", 0.9999, 0.0031, 0.9984], ["Ga", 0.1583, 0.3304, 0.9993], ["Ga", 0.3411, 0.6686, 0.9977], ["Ga", 0.3251, 0.1683, 0.0011], ["Ga", 0.4968, 0.4952, 0.0004], ["Ga", 0.6705, 0.8308, 0.9974], ["Ga", 0.5027, 0.0021, 0.9998], ["Ga", 0.6684, 0.3346, 0.0027], ["Ga", 0.8286, 0.658, 0.0041], ["Ga", 0.8315, 0.1732, 0.9996], ["N", 0.1713, 0.6685, 0.0121], ["N", 0.3329, 0.002, 0.0137], ["N", 0.1581, 0.1655, 0.0152], ["N", 0.3297, 0.4973, 0.0128], ["N", 0.5056, 0.8351, 0.013], ["N", 0.4974, 0.3311, 0.0145], ["N", 0.6627, 0.6644, 0.0147], ["N", 0.8318, 0.0013, 0.0118], ["N", 0.6646, 0.1669, 0.0155], ["N", 0.8354, 0.4975, 0.0163], ["N", 0.9989, 0.8351, 0.0138], ["N", 0.9979, 0.3369, 0.0148], ["Ga", 0.1674, 0.665, 0.0563], ["Ga", 0.3351, 0.0018, 0.0569], ["Ga", 0.1648, 0.1668, 0.0569], ["Ga", 0.3322, 0.4991, 0.0558], ["Ga", 0.5015, 0.8337, 0.0557], ["Ga", 0.4998, 0.3335, 0.0569], ["Ga", 0.665, 0.6668, 0.0569], ["Ga", 0.8326, 0.0003, 0.0554], ["Ga", 0.6669, 0.1666, 0.0571], ["Ga", 0.8341, 0.4989, 0.0578], ["Ga", 0.9995, 0.8348, 0.0572], ["Ga", 0.9996, 0.3336, 0.0565], ["N", 0.0, 0.5, 0.0706], ["N", 0.1667, 0.8333, 0.0706], ["N", 0.0, 0.0, 0.0706], ["N", 0.1667, 0.3333, 0.0706], ["N", 0.3333, 0.6667, 0.0706], ["N", 0.3333, 0.1667, 0.0706], ["N", 0.5, 0.5, 0.0706], ["N", 0.6667, 0.8333, 0.0706], ["N", 0.5, 0.0, 0.0706], ["N", 0.6667, 0.3333, 0.0706], ["N", 0.8333, 0.6667, 0.0706], ["N", 0.8333, 0.1667, 0.0706], ["Ga", 0.0, 0.5, 0.1132], ["Ga", 0.1667, 0.8333, 0.1132], ["Ga", 0.0, 0.0, 0.1132], ["Ga", 0.1667, 0.3333, 0.1132], ["Ga", 0.3333, 0.6667, 0.1132], ["Ga", 0.3333, 0.1667, 0.1132], ["Ga", 0.5, 0.5, 0.1132], ["Ga", 0.6667, 0.8333, 0.1132], ["Ga", 0.5, 0.0, 0.1132], ["Ga", 0.6667, 0.3333, 0.1132], ["Ga", 0.8333, 0.6667, 0.1132], ["Ga", 0.8333, 0.1667, 0.1132], ["N", 0.1667, 0.6667, 0.1272], ["N", 0.3333, 1.0, 0.1272], ["N", 0.1667, 0.1667, 0.1272], ["N", 0.3333, 0.5, 0.1272], ["N", 0.5, 0.8333, 0.1272], ["N", 0.5, 0.3333, 0.1272], ["N", 0.6667, 0.6667, 0.1272], ["N", 0.8333, 1.0, 0.1272], ["N", 0.6667, 0.1667, 0.1272], ["N", 0.8333, 0.5, 0.1272], ["N", 0.0, 0.8333, 0.1272], ["N", 1.0, 0.3333, 0.1272], ["Ga", 0.1667, 0.6667, 0.1698], ["Ga", 0.3333, 1.0, 0.1698], ["Ga", 0.1667, 0.1667, 0.1698], ["Ga", 0.3333, 0.5, 0.1698], ["Ga", 0.5, 0.8333, 0.1698], ["Ga", 0.5, 0.3333, 0.1698], ["Ga", 0.6667, 0.6667, 0.1698], ["Ga", 0.8333, 1.0, 0.1698], ["Ga", 0.6667, 0.1667, 0.1698], ["Ga", 0.8333, 0.5, 0.1698], ["Ga", 0.0, 0.8333, 0.1698], ["Ga", 1.0, 0.3333, 0.1698], ["N", 0.0, 0.5, 0.1838], ["N", 0.1667, 0.8333, 0.1838], ["N", 0.0, 0.0, 0.1838], ["N", 0.1667, 0.3333, 0.1838], ["N", 0.3333, 0.6667, 0.1838], ["N", 0.3333, 0.1667, 0.1838], ["N", 0.5, 0.5, 0.1838], ["N", 0.6667, 0.8333, 0.1838], ["N", 0.5, 0.0, 0.1838], ["N", 0.6667, 0.3333, 0.1838], ["N", 0.8333, 0.6667, 0.1838], ["N", 0.8333, 0.1667, 0.1838], ["Ga", 0.0, 0.5, 0.2265], ["Ga", 0.1667, 0.8333, 0.2265], ["Ga", 0.0, 0.0, 0.2265], ["Ga", 0.1667, 0.3333, 0.2265], ["Ga", 0.3333, 0.6667, 0.2265], ["Ga", 0.3333, 0.1667, 0.2265], ["Ga", 0.5, 0.5, 0.2265], ["Ga", 0.6667, 0.8333, 0.2265], ["Ga", 0.5, 0.0, 0.2265], ["Ga", 0.6667, 0.3333, 0.2265], ["Ga", 0.8333, 0.6667, 0.2265], ["Ga", 0.8333, 0.1667, 0.2265], ["N", 0.1667, 0.6667, 0.2404], ["N", 0.3333, 1.0, 0.2404], ["N", 0.1667, 0.1667, 0.2404], ["N", 0.3333, 0.5, 0.2404], ["N", 0.5, 0.8333, 0.2404], ["N", 0.5, 0.3333, 0.2404], ["N", 0.6667, 0.6667, 0.2404], ["N", 0.8333, 1.0, 0.2404], ["N", 0.6667, 0.1667, 0.2404], ["N", 0.8333, 0.5, 0.2404], ["N", 0.0, 0.8333, 0.2404], ["N", 1.0, 0.3333, 0.2404], ["H", 0.3333, 1.0, 0.2627], ["H", 0.1667, 0.1667, 0.2627], ["H", 0.3333, 0.5, 0.2627], ["H", 0.5, 0.8333, 0.2627], ["H", 0.6667, 0.6667, 0.2627], ["H", 0.6667, 0.1667, 0.2627], ["H", 0.8333, 0.5, 0.2627], ["H", 0.0, 0.8333, 0.2627], ["H", 1.0, 0.3333, 0.2627], ["O", 0.0964, 0.171, 0.8579], ["O", 0.1, 0.2991, 0.9611], ["Zn", 0.6145, 0.3084, 0.7207], ["O", 0.9489, 0.7353, 0.9208], ["Al", 0.6694, 0.1395, 0.6675], ["O", 0.1665, 0.1135, 0.6948], ["O", 0.0519, 0.2892, 0.7076], ["Al", 0.677, 0.5915, 0.6757], ["O", 0.2112, 0.1013, 0.8101], ["O", 0.6623, 0.9903, 0.6877], ["O", 0.8363, 0.6461, 0.9652], ["O", 0.6002, 0.1565, 0.8645], ["Al", 0.96, 0.3336, 0.9391], ["O", 0.2801, 0.179, 0.9638], ["O", 0.1698, 0.6353, 0.7023], ["Al", 0.3152, 0.2162, 0.7202], ["Al", 0.1937, 0.0978, 0.8739], ["O", 0.725, 0.4868, 0.6957], ["Zn", 0.6665, 0.5505, 0.7695], ["O", 0.8948, 0.9781, 0.6967], ["Zn", 0.4587, 0.4165, 0.8222], ["Al", 0.8244, 0.9735, 0.7739], ["Al", 0.09, 0.1626, 0.9377], ["O", 0.4128, 0.2694, 0.7538], ["O", 0.5105, 0.6258, 0.9061], ["Al", 0.5063, 0.9516, 0.7703], ["Al", 0.123, 0.8221, 0.9081], ["O", 0.674, 0.3481, 0.9624], ["Al", 0.6644, 0.9484, 0.8226], ["Al", 0.5397, 0.273, 0.8548], ["Zn", 0.3613, 0.8279, 0.9327], ["Al", 0.9419, 0.7734, 0.7448], ["Al", 0.1819, 0.6039, 0.8766], ["O", 0.0007, 0.7724, 0.7085], ["O", 0.9904, 0.0646, 0.7934], ["O", 0.4955, 0.0349, 0.6516], ["O", 0.494, 0.224, 0.9254], ["O", 0.7575, 0.1104, 0.8067], ["O", 0.6858, 0.3028, 0.6489], ["Al", 0.1291, 0.7606, 0.6879], ["Al", 0.1663, 0.1607, 0.6596], ["Al", 0.8638, 0.798, 0.9458], ["O", 0.4742, 0.7552, 0.7122], ["Al", 0.5595, 0.7916, 0.6777], ["Al", 0.7714, 0.2965, 0.8836], ["Al", 0.1241, 0.0466, 0.7764], ["O", 0.2471, 0.9312, 0.9348], ["O", 0.358, 0.7009, 0.8591], ["O", 0.9354, 0.3985, 0.7513], ["Zn", 0.7266, 0.104, 0.7284], ["Al", 0.0259, 0.3163, 0.7451], ["O", 0.9899, 0.5006, 0.959], ["Al", 0.3465, 0.0701, 0.8209], ["Al", 0.119, 0.2013, 0.8183], ["O", 0.2983, 0.1243, 0.648], ["Al", 0.525, 0.755, 0.8778], ["O", 0.1961, 0.329, 0.6503], ["O", 0.8183, 0.1494, 0.6483], ["O", 0.6337, 0.5563, 0.8103], ["O", 0.8846, 0.6966, 0.834], ["O", 0.1589, 0.4441, 0.8848], ["O", 0.4936, 0.3989, 0.8666], ["O", 0.1921, 0.7108, 0.9062], ["Zn", 0.9488, 0.8536, 0.6758], ["Al", 0.5191, 0.6535, 0.9433], ["Al", 0.5995, 0.023, 0.8852], ["O", 0.2249, 0.624, 0.804], ["O", 0.9877, 0.2107, 0.9146], ["O", 0.5125, 0.0242, 0.9608], ["O", 0.5473, 0.6092, 0.7541], ["O", 0.1093, 0.9149, 0.8785], ["Al", 0.5147, 0.2132, 0.774], ["O", 0.5065, 0.2513, 0.8154], ["Al", 0.7355, 0.7138, 0.8275], ["O", 0.4967, 0.8756, 0.8073], ["O", 0.7001, 0.1525, 0.9107], ["Zn", 0.0866, 0.4481, 0.687], ["Al", 0.3376, 0.7635, 0.8248], ["O", 0.1926, 0.4181, 0.7608], ["Al", 0.3685, 0.0498, 0.6746], ["O", 0.5051, 0.8678, 0.9051], ["O", 0.8229, 0.8369, 0.7495], ["O", 0.3976, 0.0344, 0.7862], ["Al", 0.6, 0.5501, 0.8856], ["Al", 0.6444, 0.1792, 0.9445], ["Al", 0.1947, 0.4584, 0.7978], ["O", 0.6402, 0.9272, 0.8603], ["O", 0.7467, 0.8591, 0.8091], ["O", 0.2793, 0.3729, 0.8134], ["O", 0.6697, 0.3721, 0.7629], ["O", 0.6468, 0.9145, 0.7568], ["O", 0.6481, 0.6952, 0.8619], ["Al", 0.6296, 0.7647, 0.7344], ["Al", 0.3302, 0.7718, 0.718], ["O", 0.0455, 0.6057, 0.8562], ["Al", 0.8484, 0.455, 0.7719], ["O", 0.6556, 0.7132, 0.6964], ["O", 0.3036, 0.8953, 0.6967], ["O", 0.3932, 0.6894, 0.9589], ["O", 0.6902, 0.8539, 0.6482], ["Al", 0.0384, 0.2749, 0.8779], ["O", 0.6935, 0.7867, 0.9565], ["O", 0.7505, 0.2582, 0.6979], ["O", 0.3469, 0.8155, 0.7544], ["O", 0.5024, 0.4929, 0.9594], ["O", 0.0404, 0.3137, 0.8125], ["O", 0.3513, 0.1267, 0.8588], ["O", 0.1519, 0.1402, 0.7446], ["O", 0.0898, 0.8807, 0.7667], ["O", 0.9725, 0.4831, 0.6579], ["O", 0.8739, 0.6204, 0.7645], ["O", 0.3553, 0.3868, 0.7075], ["Al", 0.3182, 0.1115, 0.9332], ["O", 0.886, 0.2645, 0.861], ["O", 0.4016, 0.6707, 0.6552], ["O", 0.4388, 0.1807, 0.7008], ["O", 0.5321, 0.5017, 0.6519], ["O", 0.2021, 0.1454, 0.9116], ["O", 0.2577, 0.8725, 0.8261], ["O", 0.8125, 0.2095, 0.9614], ["O", 0.9947, 0.0312, 0.6468], ["Al", 0.872, 0.2711, 0.8214], ["Zn", 0.3657, 0.4812, 0.6729], ["Al", 0.5685, 0.3938, 0.9404], ["O", 0.5867, 0.1174, 0.7518], ["O", 0.825, 0.6835, 0.6524], ["Al", 0.8044, 0.4111, 0.6756], ["Al", 0.0262, 0.1147, 0.717], ["Al", 0.8719, 0.5489, 0.9345], ["Zn", 0.3728, 0.4497, 0.7474], ["Zn", 0.0784, 0.7994, 0.8444], ["O", 0.9039, 0.1261, 0.7461], ["O", 0.9831, 0.9816, 0.9565], ["O", 0.8609, 0.4221, 0.8103], ["O", 0.7378, 0.4145, 0.8627], ["Al", 0.8198, 0.008, 0.6664], ["O", 0.1252, 0.8235, 0.6531], ["Al", 0.8766, 0.5334, 0.8402], ["O", 0.6889, 0.5197, 0.9162], ["O", 0.8762, 0.4092, 0.9138], ["Zn", 0.2202, 0.831, 0.7796]]}, "definitions": "The barrier for holes is the channel's valence edge less the insulator's, and that for electrons is the insulator's conduction edge less the channel's. By our own rule, the glass's valence edge passes over one filled level for every 20 anions, which in oxides usually puts it 0.2 to 0.7 eV under the highest, and with nitrogen can put it further. Its conduction edge passes over up to as many empty levels that are spread over fewer than ten atoms.", "run_times": ["r²SCAN and HSE06 on the channel's crystal (4 atoms): 11 s on 16 vCPUs (Intel Xeon).", "melt, quench and vibrations of the glass with PET-MAD, 6 runs (132 atoms): 2,350 to 3,470 s each on 4 vCPUs (AMD EPYC).", "r²SCAN relaxation of the glass in the DFT code, 6 runs (132 atoms): 108 to 522 s each on 16 vCPUs (AMD EPYC, Intel Xeon).", "levels of the glass in the DFT code, once with HSE06 and twice with dielectric-dependent PBE0, 6 runs (132 atoms): 245 to 534 s each on 16 vCPUs (AMD EPYC, Intel Xeon).", "melt and quench of the insulator on the channel with PET-MAD, 10 runs (309 atoms): 706 to 2,311 s each on 16 vCPUs (AMD EPYC, Intel Xeon).", "r²SCAN relaxation of the stack in the DFT code, 10 runs (399 atoms): 346 to 827 s each on 16 vCPUs (AMD EPYC, Intel Xeon)."]}